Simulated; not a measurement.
{"formula": "RbNdTa2O7", "space_group": "P4/mmm", "property": "band gap", "method": {"name": "HSE06, without phonons or spin–orbit coupling, but for the values that name the coupling", "program": "our DFT code", "known_error": "In our tests on 25 oxides of early transition metals to which it gave 2 to 4 eV, HSE06 missed the measured gap, mostly an edge of absorption, by 0.4 eV on average, and was usually too wide."}, "notes": ["Real 4f levels can lie within the gap, and absorb light below it.", "The remaining notes are on the crystal's structure and ground state.", "Nd is calculated as trivalent, with its 4f electrons held in the core, so their moment and levels are left out. Its PAW file is pslibrary's, regenerated with an added f projector that was set by agreement with VASP.", "The ground state's values with spin–orbit coupling are our DFT code's without it, plus the changes that VASP finds in r²SCAN, since our DFT code can't add it with our PAW files that hold 4f electrons in the core."], "structure": {"cell": {"a": 3.864, "c": 11.187}, "sites": [["Rb", "1a", 0, 0, 0], ["Nd", "1b", 0, 0, 0.5], ["Ta", "2h", 0.5, 0.5, 0.2985], ["O", "1d", 0.5, 0.5, 0.5], ["O", "2h", 0.5, 0.5, 0.1388], ["O", "4i", 0, 0.5, 0.3381]], "relaxed_in": "r²SCAN", "starting_structure": "a calculated one from the Open Quantum Materials Database"}, "values": {"band_gap_eV": 3.68, "gap_type": "indirect", "valence_top_at": "M", "conduction_bottom_at": "Γ", "least_direct_gap_eV": 3.96, "least_direct_gap_at": "Γ", "band_gap_with_spin_orbit_eV": 3.64, "least_direct_gap_with_spin_orbit_eV": 3.87}, "measured": ["Measured on RbNdTa2O7 (phase not stated): band gap 4.54 eV (powder)."], "ground_state": {"method": "r²SCAN", "program": "our DFT code", "energy_above_hull_meV_per_atom": 42, "band_gap_eV": 2.65, "band_gap_with_spin_orbit_eV": 2.61, "magnetic_order_without_4f_moments": "none"}, "notes_on_the_results": {"notes": ["The gap with spin–orbit coupling is HSE06's, less the 0.04 eV that the coupling takes from the gap in VASP's r²SCAN on this structure. That is only an estimate. The least direct gap with it is estimated in the same way. The coupling can't be added in our DFT code, since our PAW files with 4f electrons in the core are only scalar-relativistic."]}, "run_times": {"this_property": ["Our DFT code, HSE06 single point with band energies (11 atoms, 50 k-points, bands at 5 k-points): 66 s on 16 vCPUs (AMD EPYC)."]}}